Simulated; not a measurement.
{"formula": "MnCuAu2", "space_group": "Pmmn", "property": "orbital make-up of the electronic states", "method": {"name": "r²SCAN, with Löwdin's projections of the states", "program": "our DFT code", "known_error": "In our tests on 61 crystals, our DFT code and VASP agreed within 0.05 eV on a centre and 1 point on a share nine times in ten, but another choice of orbitals often changes a share by 10 to 60% of itself, and typically moves a centre by 0.1 eV, or by 0.3 for an early metal's d and 0.7 for a metal's p."}, "notes": ["Our DFT code projects the states on free atoms' orbitals, made orthogonal by Löwdin's method, and our own script averages over energy, so counts and shares are approximate.", "A shell's centre is the mean energy of the middle 80% of its filled states, over all its element's atoms, and its marks are the means around their 10% and 90% points. Its count includes its share of the bonds, so a formally empty shell has one too.", "Energies are from the Fermi level, and states are counted down to −12 eV. A shell may have gaps between its marks, so its centre is a mean and needn't be a level. Weight in a distant band can pull a mark far out, and the centre too.", "Densities of states are of both spins, and are converged to about 5%, except beside narrow peaks and in dips. Those at the Fermi level are averaged over about 0.1 eV, so beside a steep edge they take in its tail.", "These states are calculated without spin–orbit coupling, which would split Au 5d.", "The remaining notes are on the crystal's structure and ground state.", "r²SCAN can give a metal moments that are too large, or that the real one lacks, and can choose the wrong order."], "caution": "Some of these results are doubtful; see the notes after them.", "values": {"filled_shells": {"Mn 3d": {"electrons_per_atom": 5.5, "centre_eV": -3.4, "lower_mark_eV": -5.7, "upper_mark_eV": -1.8}, "Cu 3d": {"electrons_per_atom": 9.8, "centre_eV": -2.65, "lower_mark_eV": -4.4, "upper_mark_eV": -2.0}, "Au 5d": {"electrons_per_atom": 9.7, "centre_eV": -5.04, "lower_mark_eV": -6.6, "upper_mark_eV": -2.8}}, "states_at_the_fermi_level_per_eV_per_atom": 0.37, "mean_states_per_eV_per_atom_in_ranges_from_the_fermi_level": {"−1.5 to 0 eV": 0.33, "−0.3 to 0 eV": 0.38, "0 to 0.3 eV": 0.38, "0 to 1.5 eV": 0.38}, "shares_at_the_fermi_level_percent": {"Mn 3d": 25, "Au 5d": 11, "Cu 3d": 6, "the rest": 58}, "states_at_the_fermi_level_per_eV_per_atom_of_its_element": {"Mn 3d": 0.38, "Cu 3d": 0.083, "Au 5d": 0.083}}, "structure": {"origin_choice": 2, "cell": {"a": 4.586, "b": 5.673, "c": 4.748}, "sites": [["Mn", "2a", 0.25, 0.25, 0.1755], ["Cu", "2b", 0.25, 0.75, 0.1807], ["Au", "4e", 0.25, 0.5006, 0.6887]], "relaxed_in": "r²SCAN", "starting_structure": "a calculated one from the Alexandria database"}, "ground_state": {"method": "r²SCAN", "program": "our DFT code", "energy_above_hull_meV_per_atom": 28, "magnetic_order": "ferromagnetic"}, "notes_on_the_results": {"notes": ["Within 1.5 eV of the Fermi level the density of states, per eV and atom and averaged over about 0.1 eV, is highest (0.45) at the upper end of that range. Within 1.5 eV of the Fermi level it is lowest (0.28) at −0.70 eV.", "The rest of the states lies in shells that aren't named, such as most elements' outer s, or in no orbital, as between the atoms. At the Fermi level it is so large that the named shells are a poor description. Most metals' empty p shells aren't projected on, so their neighbours' counts and shares take in part of that weight."]}, "run_times": {"this_property": ["Our DFT code, r²SCAN single point with density of states (8 atoms, 384 k-points, 2,352-point k-mesh for the density of states, spin-polarised): 66 s on 16 vCPUs (AMD EPYC)."]}}